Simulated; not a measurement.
{"formula": "TiMn3Pt12", "space_group": "P4/mmm", "property": "electric field gradients and quadrupole couplings", "method": {"name": "r²SCAN", "program": "dft", "known_error": "These runs use the DFT code's usual PAW data, as the ground state did."}, "notes": ["The gradients are for atoms at rest. Vzz is the tensor's principal value of largest size. A coupling is the size of eQVzz/h, for the isotope's tabulated quadrupole moment Q (Stone, IAEA, INDC(NDS)-0833, 2021). A site's number counts its element's sites in the structure's order.", "Spin–orbit coupling is left out, which can move the gradients at and beside Pt. In our tests it moved some heavy elements' by next to nothing, and Bi's in Bi₂Se₃ by over half.", "The gradients are those of the magnetic state, whose order, uneven filling of the orbitals or slight distortion can give a site a gradient or an asymmetry that the structure's symmetry forbids. Where it makes a site's atoms differ, the largest is given. An NQR line leaves out the hyperfine field of that order, which would split it.", "The remaining notes are on the crystal's structure and ground state.", "r²SCAN can give a metal moments that are too large, or that the real one lacks, and can choose the wrong order."], "caution": "Some of these results are doubtful; see the notes after them.", "values": {"sites": {"Ti": {"Vzz_1e21_V_per_m2": -0.41, "asymmetry": 0.0, "isotope": "49Ti", "quadrupole_coupling_size_MHz": 2.43, "highest_NQR_line_MHz": 0.52}, "Mn1": {"Vzz_1e21_V_per_m2": -0.02}, "Mn2": {"Vzz_1e21_V_per_m2": 0.28, "asymmetry": 0.0, "isotope": "55Mn", "quadrupole_coupling_size_MHz": 2.24, "highest_NQR_line_MHz": 0.672}, "Pt1": {"Vzz_1e21_V_per_m2": -8.64, "asymmetry": 0.0, "Vzz_axis": "along c"}, "Pt2": {"Vzz_1e21_V_per_m2": -1.91, "asymmetry": 0.0, "Vzz_axis": "along c"}, "Pt3": {"Vzz_1e21_V_per_m2": -2.52, "asymmetry": 0.0, "Vzz_axis": "along c"}, "Pt4": {"Vzz_1e21_V_per_m2": -5.6, "asymmetry": 0.13, "Vzz_axis": "at right angles to c"}, "Pt5": {"Vzz_1e21_V_per_m2": -3.23, "asymmetry": 0.04, "Vzz_axis": "at right angles to c"}}}, "structure": {"cell": {"a": 3.914, "c": 15.642}, "sites": [["Ti", "1a", 0, 0, 0], ["Mn", "1b", 0, 0, 0.5], ["Mn", "2g", 0, 0, 0.252], ["Pt", "1c", 0.5, 0.5, 0], ["Pt", "1d", 0.5, 0.5, 0.5], ["Pt", "2h", 0.5, 0.5, 0.2493], ["Pt", "4i", 0, 0.5, 0.1231], ["Pt", "4i", 0, 0.5, 0.3752]], "relaxed_in": "r²SCAN", "starting_structure": "a calculated one from the Alexandria database"}, "ground_state": {"method": "r²SCAN", "program": "dft", "energy_above_hull_meV_per_atom": 3, "magnetic_order": "ferromagnetic"}, "notes_on_the_results": {"notes": ["At Pt3, a coarser mesh of k-points changes the gradient by 6%.", "By Löwdin's projections in the DFT code, Pt1's d orbitals hold 8.94 electrons, and dxy + dx²−y² − (dxz + dyz)/2 − dz² is +0.02, with z along the axis of Vzz; Pt4's d orbitals hold 8.97 electrons, and dxy + dx²−y² − (dxz + dyz)/2 − dz² is +0.06, with z along the axis of Vzz; Pt5's d orbitals hold 9.01 electrons, and dxy + dx²−y² − (dxz + dyz)/2 − dz² is +0.09, with z along the axis of Vzz. These counts move charge from anions to cations, so they compare only between sites with like neighbours, and to about 0.03 electron. A positive imbalance makes Vzz more positive, but uneven p orbitals, which aren't counted, often outweigh it.", "The gradient at Pt1, Pt2, Pt3, Pt4 and Pt5 is what is left of large parts that cancel.", "At Ti, Mn1 and Mn2, a coarser mesh of k-points may change the gradient by up to a quarter, or by 0.04 × 10²¹ V/m² where it is small.", "We haven't compared a gradient at Pt1, Pt2, Pt3, Pt4 and Pt5 with measurement, so the known error doesn't cover it.", "At Mn1 the asymmetry comes out as 0.00, and 55Mn's coupling and highest NQR line as 0.198 and 0.06 MHz. Only Vzz is given as a value, and it shows only that the gradient is near zero, since in a metal so small a one may be mostly the k-mesh's noise."]}, "run_times": {"this_property": ["r²SCAN single point with electric field gradients (16 atoms, 768 k-points, spin-polarised): 1.9 min on 16 vCPUs (Intel Xeon).", "r²SCAN single point with electric field gradients on a coarser k-mesh as a check (16 atoms, 392 k-points, spin-polarised): 4.0 min on 4 vCPUs (Intel Xeon).", "r²SCAN single point (16 atoms, 1,152 k-points, spin-polarised): 2.4 min on 16 vCPUs (AMD EPYC).", "Together these used 85 vCPU-minutes."]}}